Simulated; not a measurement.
{"formula": "YbSn3", "space_group": "Pm-3m", "property": "surface energy and work function", "of": {"face": "(1 0 0)", "terminations": ["2 Sn, with YbSn at 2.34 Å beneath it as cut", "YbSn, with 2 Sn at 2.34 Å beneath it as cut"]}, "method": {"name": "r²SCAN on a slab", "program": "dft", "known_error": "In our r²SCAN tests, work functions were 0.2 eV too low on average and up to 0.7 (37 faces of 16 crystals), and five elements' mean surface energies within 21% of measurement; compounds' are untested."}, "notes": ["The surface stress is rough: in our test on one face of a metal, it went from 0.8 to 1.9 N/m with the mesh and the thickness.", "The cut breaks 18.2 Sn–Sn (3.31 Å) and 18.2 Yb–Sn (3.31 Å) bonds per nm², for the two new faces together.", "The slab's two sides differ, so its energy and stress are their means, and any pair of numbers is in the order of the terminations.", "The slab is bare and stoichiometric. A learned potential (PET-OMat) chose its cut and starting positions, from which r²SCAN relaxed it, with its middle held. A reconstruction may have been missed, and no other thickness was tried.", "The values leave out spin–orbit coupling.", "The remaining notes are on the crystal's structure and ground state.", "r²SCAN binds trivalent Yb too weakly, by about 0.6 eV for each Yb atom beyond its usual error, and divalent YbCl₂ by 0.4, in our tests against measurement. It also puts Yb's filled 4f levels too high, which narrows the gap of a compound of divalent Yb or closes it."], "caution": "Some of these results are doubtful; see the notes after them.", "values": {"mean_surface_energy_J_per_m2": 0.65, "work_function_eV": [4.36, 3.2], "mean_tensile_surface_stress_averaged_over_directions_N_per_m": 1.0, "outer_atoms_move_out_from_slab_middle_A": [{"Sn": 0.1}, {"Yb": -0.15, "Sn": -0.11}]}, "structure": {"cell": {"a": 4.683}, "sites": [["Yb", "1a", 0, 0, 0], ["Sn", "3c", 0, 0.5, 0.5]], "relaxed_in": "r²SCAN", "starting_structure": "a measured one from the Crystallography Open Database", "slab": {"atoms": 12, "thickness_A": 14.0, "surface_cell": {"a": 4.68, "b": 4.68, "gamma": 90.0}}}, "ground_state": {"method": "r²SCAN", "program": "dft", "energy_above_hull_meV_per_atom": 0, "magnetic_order": "none"}, "notes_on_the_results": {"notes": ["Those differ slightly, which adds to the error of any difference between the runs, and can by itself fail a check.", "Another cut of this face gives 0.69 J/m².", "The remaining notes are on the crystal's structure and ground state.", "Learned potentials relaxed some other structures of this formula and put them higher, and DFT didn't calculate them, so one may still be lower.", "Spin–orbit coupling takes the ground state's density of states at the Fermi level from 0.30 to 0.38 per eV per atom."]}, "run_times": {"this_property": ["The learned potential PET-OMat, first guess at the structure, which DFT may not use (4 atoms): 9 s on 4 vCPUs (AMD EPYC).", "The learned potential PET-OMat, screening and relaxations of candidate slabs, 3 runs (at most 112 atoms): from 24 s (1 face) to 75 s (9 faces) on 16 vCPUs (AMD EPYC), summing to 2.2 min.", "r²SCAN relaxation in a fixed cell (24 atoms, 36 k-points, cell with vacuum, 4 steps): 4.2 min on 4 vCPUs (Intel Xeon 6975P-C).", "r²SCAN relaxation in a fixed cell (40 atoms, 24 k-points, cell with vacuum, 5 steps): 9.6 min on 16 vCPUs (AMD EPYC).", "r²SCAN single point, 3 runs: from 1.9 min (4 atoms, 1,944 k-points) to 3.8 min (24 atoms, 81 k-points, cell with vacuum) on 4 vCPUs (Intel Xeon), summing to 7.8 min.", "r²SCAN single point (40 atoms, 54 k-points, cell with vacuum): 3.2 min on 16 vCPUs (AMD EPYC).", "r²SCAN relaxation in a fixed cell, 4 runs (cell with vacuum): from 18 s (12 atoms, 64 k-points, 5 steps) to 72 s (40 atoms, 24 k-points, 6 steps) on 16 vCPUs (AMD EPYC), summing to 3.3 min.", "r²SCAN single point, 4 runs: from 14 s (4 atoms, 2,016 k-points) to 44 s (8 atoms, 1,008 k-points) on 4 vCPUs (AMD EPYC), summing to 2.3 min.", "r²SCAN single point, 3 runs (cell with vacuum): from 31 s (20 atoms, 108 k-points) to 63 s (40 atoms, 54 k-points) on 16 vCPUs (AMD EPYC), summing to 2.5 min.", "Together these used 6.5 vCPU-hours.", "These runs were for 6 cuts of its faces together."]}}